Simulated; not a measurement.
{"formula": "NaAm5Se8", "space_group": "I-4", "property": "magnetic ground state among collinear orders", "method": {"name": "r²SCAN+rVV10", "program": "dft", "known_error": "On compounds of Ce, Yb and the actinides in our tests, it told rightly whether a magnet has a net moment or is an antiferromagnet in 29 of 41, and gave moments to 30 of 43 that have no magnetic order."}, "notes": ["The moments are spins alone, and a site's is that within a sphere whose radius is about 0.4 of its atom's shortest bond.", "A label such as Am1 counts that element's sites, in the structure's order.", "The values with spin–orbit coupling rest on a further run, with no atom moved and the spins started along c. All the others leave it out.", "The polarisation is averaged over about 0.1 eV.", "Nearly all the compounds of Am from which the hull is built are copies of like elements' compounds, so a missing competing phase is likelier than usual.", "A partly filled 5f shell has several states in r²SCAN, and a calculation can end in one that is up to 0.1 eV per atom above the lowest, with another gap and another ranking of the magnetic orders. In our tests against measurement, r²SCAN bound trivalent americium too weakly, by about 0.8 eV for each Am atom, and tetravalent by 0.4. So it can make americium divalent where it really isn't.", "The moments on americium are the spins alone, without the orbital moment. In trivalent americium, the usual kind, the orbital moment cancels the spin, so americium may really have no moment.", "The fillings of the 5f orbitals in these states weren't compared, so some of the difference between them may not be a coupling of the spins.", "r²SCAN+rVV10 can give a metal moments that are too large, or that the real one lacks, and can choose the wrong order."], "caution": "Some of these results are doubtful; see the notes after them.", "values": {"magnetic_order": "ferromagnetic", "kind_of_order_is_decided_in_this_method": true, "net_moment_μB_per_formula_unit": 30.0, "magnetisation_T": 1.03, "site_moments_μB": {"Am1": 6.07, "Am2": 6.05, "Se1": -0.22, "Se2": -0.22}, "spin_polarisation_at_fermi_level_percent": 100, "whole_band_gap_of_the_insulating_spin_eV": 2.87, "with_spin_orbit": {"sizes_of_spin_moments_μB": {"Am": 5.83, "Se": 0.18}, "net_spin_moment_μB_per_formula_unit": 29.28}, "without_it_on_the_same_k_points": {"sizes_of_spin_moments_μB": {"Am": 6.06, "Se": 0.22}, "net_spin_moment_μB_per_formula_unit": 30.0}, "list_of_orders": [{"order": "parallel spins", "energy_meV_per_magnetic_atom": 0}, {"order": "spins opposed in none of the Am2–Am2 pairs at 4.07 Å, all of the Am1–Am2 pairs at 4.09 Å, none of the Am2–Am2 pairs at 5.98 Å, all of the Am1–Am2 pairs at 6.00 Å and none of the Am2–Am2 pairs at 6.00 Å", "energy_meV_per_magnetic_atom": 71}, {"order": "spins opposed in half of the Am2–Am2 pairs at 4.07 Å, half of the Am1–Am2 pairs at 4.09 Å, half of the Am2–Am2 pairs at 5.98 Å, 1/4 of the Am1–Am2 pairs at 6.00 Å and 3/4 of the Am2–Am2 pairs at 6.00 Å", "energy_meV_per_magnetic_atom": 80}]}, "structure": {"cell": {"a": 8.774, "c": 8.818}, "sites": [["Na", "2a", 0, 0, 0], ["Am", "2c", 0, 0.5, 0.25], ["Am", "8g", 0.1269, 0.2519, 0.6283], ["Se", "8g", 0.0752, 0.1796, 0.3092], ["Se", "8g", 0.0738, 0.3263, 0.9492]], "relaxed_in": "r²SCAN+rVV10", "starting_structure": "a guess, made by putting other elements into another crystal's structure, with its cell estimated from like compounds, by learned potentials and a fit to DFT's volumes"}, "ground_state": {"method": "r²SCAN+rVV10", "program": "dft", "energy_above_hull_meV_per_atom": 25}, "notes_on_the_results": {"notes": ["By their coarse meshes of k-points, the list's energies can be several meV off.", "The pairs that Se bridges at over 140° are Am–Se–Am at 5.98 to 6.02 Å (160 to 164°).", "This is the lowest state found from 15 collinear starts. The list's distances and energies, per Am, are from rougher runs with fewer k-points, on the structure relaxed from parallel spins. With the two compared states relaxed and with the full k-points, the best other state lies 70 meV per Am higher. The list leaves out further states, from +89 up.", "It is a half-metal, with its gap in the minority spin. r²SCAN puts the filled 5f levels of americium too high and the empty ones too low, which can close a gap, and then makes its magnetic order and spin polarisation unreliable."]}}